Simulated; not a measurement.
{"formula": "CuV4O11", "space_group": "Cm", "property": "electric field gradients and quadrupole couplings", "method": {"name": "r²SCAN", "program": "dft", "known_error": "In our tests on 74 crystals, none a known magnet or with a U, 83 quadrupole couplings lay typically 10% from the measured ones, but small ones can be far off, and in four salts with nearly degenerate d orbitals Fe's Mössbauer splittings were mostly 1.6 to 3 times too large."}, "notes": ["The gradients are for atoms at rest. Vzz is the tensor's principal value of largest size. A coupling is the size of eQVzz/h, for the isotope's tabulated quadrupole moment Q (Stone, IAEA, INDC(NDS)-0833, 2021). A site's number counts its element's sites in the structure's order.", "The gradients are those of the magnetic state, whose order, uneven filling of the orbitals or slight distortion can give a site a gradient or an asymmetry that the structure's symmetry forbids. Where it makes a site's atoms differ, the largest is given. An NQR line leaves out the hyperfine field of that order, which would split it.", "The remaining notes are on the crystal's structure and ground state.", "r²SCAN can choose the wrong magnetic order, or give one to a crystal that really has none."], "caution": "Some of these results are doubtful; see the notes after them.", "structure": {"cell": {"a": 15.098, "b": 3.519, "c": 7.192, "beta": 105.97}, "sites": [["Cu", "2a", 0, 0, 0], ["V", "2a", 0.1112, 0, 0.667], ["V", "2a", 0.3372, 0, 0.6905], ["V", "2a", 0.6725, 0, 0.3565], ["V", "2a", 0.8771, 0, 0.3373], ["O", "2a", 0.0049, 0, 0.5219], ["O", "2a", 0.0957, 0, 0.8857], ["O", "2a", 0.1893, 0, 0.4346], ["O", "2a", 0.2622, 0, 0.8146], ["O", "2a", 0.3767, 0, 0.4111], ["O", "2a", 0.4421, 0, 0.8529], ["O", "2a", 0.5734, 0, 0.1948], ["O", "2a", 0.6391, 0, 0.6125], ["O", "2a", 0.7537, 0, 0.2233], ["O", "2a", 0.828, 0, 0.601], ["O", "2a", 0.9155, 0, 0.147]], "relaxed_in": "r²SCAN", "starting_structure": "a calculated one from the Materials Project"}, "values": {"sites": {"Cu": {"Vzz_1e21_V_per_m2": 14.9, "asymmetry": 0.45, "Vzz_axis": "towards a neighbouring O", "isotope": "63Cu", "quadrupole_coupling_size_MHz": 79.1, "highest_NQR_line_MHz": 40.9}, "V1": {"Vzz_1e21_V_per_m2": 2.66, "asymmetry": 0.47, "isotope": "51V", "quadrupole_coupling_size_MHz": 3.34, "highest_NQR_line_MHz": 0.7}, "V2": {"Vzz_1e21_V_per_m2": 5.51, "asymmetry": 0.51, "isotope": "51V", "quadrupole_coupling_size_MHz": 6.92, "highest_NQR_line_MHz": 1.44}, "V3": {"Vzz_1e21_V_per_m2": 2.81, "asymmetry": 0.04, "isotope": "51V", "quadrupole_coupling_size_MHz": 3.54, "highest_NQR_line_MHz": 0.758}, "V4": {"Vzz_1e21_V_per_m2": 3.84, "asymmetry": 0.07, "isotope": "51V", "quadrupole_coupling_size_MHz": 4.83, "highest_NQR_line_MHz": 1.03}, "O1": {"Vzz_1e21_V_per_m2": 2.73, "asymmetry": 0.47, "isotope": "17O", "quadrupole_coupling_size_MHz": 1.69, "highest_NQR_line_MHz": 0.488}, "O2": {"Vzz_1e21_V_per_m2": 3.66, "asymmetry": 0.95, "isotope": "17O", "quadrupole_coupling_size_MHz": 2.27, "highest_NQR_line_MHz": 0.604}, "O3": {"Vzz_1e21_V_per_m2": 4.78, "asymmetry": 0.52, "isotope": "17O", "quadrupole_coupling_size_MHz": 2.96, "highest_NQR_line_MHz": 0.848}, "O4": {"Vzz_1e21_V_per_m2": -2.26, "asymmetry": 0.74, "isotope": "17O", "quadrupole_coupling_size_MHz": 1.4, "highest_NQR_line_MHz": 0.386}, "O5": {"Vzz_1e21_V_per_m2": 4.81, "asymmetry": 0.26, "isotope": "17O", "quadrupole_coupling_size_MHz": 2.98, "highest_NQR_line_MHz": 0.882}, "O6": {"Vzz_1e21_V_per_m2": -6.04, "asymmetry": 0.66, "isotope": "17O", "quadrupole_coupling_size_MHz": 3.74, "highest_NQR_line_MHz": 1.05}, "O7": {"Vzz_1e21_V_per_m2": -2.27, "asymmetry": 0.96, "isotope": "17O", "quadrupole_coupling_size_MHz": 1.41, "highest_NQR_line_MHz": 0.374}, "O8": {"Vzz_1e21_V_per_m2": -6.63, "asymmetry": 0.51, "isotope": "17O", "quadrupole_coupling_size_MHz": 4.11, "highest_NQR_line_MHz": 1.18}, "O9": {"Vzz_1e21_V_per_m2": -2.51, "asymmetry": 0.72, "isotope": "17O", "quadrupole_coupling_size_MHz": 1.55, "highest_NQR_line_MHz": 0.43}, "O10": {"Vzz_1e21_V_per_m2": 4.72, "asymmetry": 0.47, "isotope": "17O", "quadrupole_coupling_size_MHz": 2.92, "highest_NQR_line_MHz": 0.843}, "O11": {"Vzz_1e21_V_per_m2": 2.31, "asymmetry": 0.09, "isotope": "17O", "quadrupole_coupling_size_MHz": 1.43, "highest_NQR_line_MHz": 0.428}}}, "ground_state": {"method": "r²SCAN", "program": "dft", "energy_above_hull_meV_per_atom": 33, "magnetic_order": "ferromagnetic", "kind_of_order_is_decided_in_this_method": false}, "notes_on_the_results": {"notes": ["By Löwdin's projections, Cu's d orbitals hold 9.21 electrons, and dxy + dx²−y² − (dxz + dyz)/2 − dz² is +0.62, with z along the axis of Vzz. These counts move charge from anions to cations, so they compare only between sites with like neighbours, and to about 0.03 electron. A positive imbalance makes Vzz more positive, but uneven p orbitals, which aren't counted, often outweigh it.", "Where the asymmetry is near 1, Vzz's sign and axis say little.", "The remaining notes are on the crystal's structure and ground state.", "The magnetic order is undecided, since the lowest states are too close to rank with confidence.", "Without a U, the gap in r²SCAN of a compound with moments on an open d shell can be several times too narrow."]}, "run_times": {"this_property": ["r²SCAN single point with electric field gradients (16 atoms, 288 k-points, spin-polarised): 47 s on 16 vCPUs (Intel Xeon).", "r²SCAN single point (16 atoms, 288 k-points, spin-polarised): 51 s on 16 vCPUs (AMD EPYC).", "Together these used 26 vCPU-minutes."]}}